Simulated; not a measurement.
{"formula": "Ta4InC2S", "space_group": "P-6m2", "property": "relaxed structure and formation energy", "method": {"name": "r²SCAN", "program": "dft", "known_error": "On alloys and other crystals with few anions or none in our tests, it missed measured formation enthalpies by 0.05 eV per atom and volumes by 1.5% on average. Its competing phases and elements may have used any of our builds. Put on one zero, their energies agreed within 0.13 meV per atom in nine of ten, but about one magnetic run in fifty ended in another state."}, "notes": ["A learned potential took the relaxation's first steps, and DFT finished it. No distortion of lower symmetry was looked for, except any that an order of spins or orbitals brings, so the crystal may be unstable against one.", "The values with spin–orbit coupling rest on a further run, with no atom moved. All the others leave it out.", "The hull is built from a list of measured and predicted phases of these elements, in the same method. Most of those were relaxed by a learned potential and then loosely by DFT, which in a few left the potential's cell as it was.", "In our tests the cohesive energies of 22 transition metals missed by 0.4 eV per atom on average, and a compound carries its elements' errors in proportion.", "The states at the Fermi level are averaged over about 0.1 eV.", "A label such as Ta1 counts that element's sites, in the structure's order.", "Our list of phases has no other structure of this formula, so none was compared."], "values": {"formation_energy_eV_per_atom": -0.636, "energy_above_hull_meV_per_atom": 100, "cohesive_energy_eV_per_atom": 7.19, "band_gap_eV": 0.0, "states_at_fermi_level_per_eV_per_atom": 0.32, "unenhanced_sommerfeld_coefficient_mJ_per_K2_per_mol_of_atoms": 0.77, "density_g_per_cm3": 12.74, "volume_Å3_per_atom": 14.58, "magnetic_order": "none", "formation_energy_with_spin_orbit_eV_per_atom": -0.635, "band_gap_with_spin_orbit_eV": 0.0, "states_at_fermi_level_with_spin_orbit_per_eV_per_atom": 0.33, "dimensions_of_bonding": 3, "is_polar": false, "nearest_neighbours_Å": {"Ta–C": 2.17, "Ta–S": 2.58, "Ta–In": 3.03}, "neighbours": {"Ta1": "3 C at 2.20 Å, 3 S at 2.58 Å and 10 Ta (3 at 2.95, 6 at 3.23 and 1 at 3.58 Å) [TaC₃S₃ octahedron, angles 77 to 95°]", "Ta2": "3 C at 2.17 Å, 9 Ta (3 at 2.95 and 6 at 3.23 Å) and 3 In at 3.03 Å", "In": "6 Ta at 3.03 Å and 6 In at 3.23 Å [anticuboctahedron]", "C": "6 Ta (3 at 2.17 and 3 at 2.20 Å)", "S": "6 Ta at 2.58 Å"}, "lowest_mixture_of_other_formulas": [{"formula": "Ta2C", "space_group": "P-3m1", "share_of_atoms": 0.469, "formation_energy_eV_per_atom": -0.698, "structure_is_from": "the Materials Project"}, {"formula": "InTaS2", "space_group": "P-6m2", "share_of_atoms": 0.25, "formation_energy_eV_per_atom": -1.008, "structure_is_from": "the Materials Project"}, {"formula": "Ta4C3", "space_group": "R-3m", "share_of_atoms": 0.219, "formation_energy_eV_per_atom": -0.715, "structure_is_from": "our own calculations"}, {"formula": "In", "share_of_atoms": 0.062}], "energy_above_that_mixture_meV_per_atom": 100}, "structure": {"cell": {"a": 3.23, "c": 12.91}, "sites": [["Ta", "2g", 0, 0, 0.3614], ["Ta", "2h", "1/3", "2/3", 0.1847], ["In", "1a", 0, 0, 0], ["C", "2i", "2/3", "1/3", 0.2711], ["S", "1d", "1/3", "2/3", 0.5]], "relaxed_in": "r²SCAN", "before_relaxation": {"source": "a calculated one from the Open Quantum Materials Database", "space_group": "P-6m2", "cell": {"a": 3.231, "c": 13.054}, "sites": [["Ta", "2g", 0, 0, 0.3614], ["Ta", "2h", "1/3", "2/3", 0.1842], ["In", "1a", 0, 0, 0], ["C", "2i", "2/3", "1/3", 0.2706], ["S", "1d", "1/3", "2/3", 0.5]]}}, "notes_on_the_results": {"notes": ["Through its 3 C and 3 S, Ta1 shares a face with 1 Ta, edges with 9 Ta, and corners with 9 Ta (Ta–C/S–Ta 138 to 179°). Through its 3 C, Ta2 shares edges with 3 Ta, and corners with 9 Ta (Ta–C–Ta 96 to 179°). That count leaves out In.", "The formation energy is relative to bcc Ta, tetragonal In, graphite and orthorhombic S₈.", "No lower state came from starting with parallel spins."]}, "run_times": {"relaxation_and_ground_state": ["The learned potential PET-MAD, first guess at the structure, which DFT may not use (8 atoms): 14 s on 4 vCPUs (AMD EPYC).", "r²SCAN single point, 5 runs (8 atoms): from 7 s (363 k-points, light settings) to 15 s (900 k-points) on 4 vCPUs (Intel Xeon), summing to 53 s.", "r²SCAN relaxation (8 atoms, 432 k-points, 5 steps): 16 s on 4 vCPUs (Intel Xeon).", "r²SCAN relaxation (8 atoms, 900 k-points, 5 steps): 9 s on 16 vCPUs (AMD EPYC).", "r²SCAN single point with band energies (8 atoms, 432 k-points, bands at 150 k-points): 28 s on 4 vCPUs (Intel Xeon).", "r²SCAN single point with density of states (8 atoms, 243 k-points, 1,944-point k-mesh for the density of states): 18 s on 4 vCPUs (AMD EPYC).", "r²SCAN+SOC single point with density of states (8 atoms, 243 k-points, 1,944-point k-mesh for the density of states): 14 s on 16 vCPUs (AMD EPYC).", "Together these used 15 vCPU-minutes."]}}